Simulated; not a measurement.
{"formula": "ZrCoBi", "space_group": "F-43m", "property": "self-trapping of a carrier as a small polaron", "of": {"carrier": "electron"}, "method": {"name": "r²SCAN supercell at one k-point, searched from several distortions in PBEsol, with the carrier's self-interaction avoided by taking its energy from an orbital of the distorted, neutral cell and its forces from a run with a twentieth of it", "program": "VASP 6.6.1, with our DFT code for the permittivities", "known_error": "In 34 cases in oxides and halides, of which only three were free holes, it agreed with measurement on whether a carrier traps itself."}, "notes": ["The values leave out spin–orbit coupling."], "caution": "The crystal's structure or ground state is in some doubt; see the notes after the results.", "values": {"trapping_energy_eV": 0.0}, "structure": {"cell": {"a": 6.184}, "sites": [["Zr", "4a", 0, 0, 0], ["Co", "4c", 0.25, 0.25, 0.25], ["Bi", "4b", 0.5, 0.5, 0.5]], "relaxed_in": "r²SCAN", "starting_structure": "a calculated one from the Materials Project"}, "ground_state": {"method": "r²SCAN", "program": "our DFT code", "energy_above_hull_meV_per_atom": 0, "magnetic_order": "none"}, "notes_on_the_results": {"notes": ["The supercell has 48 atoms, and its images lie 10.7 Å apart. In that cell, at one mean-value k-point, away from Γ, VASP relaxed two starting distortions with PBEsol, in which none bound the electron, and then the likeliest of them with r²SCAN. In r²SCAN, at that k-point, the undistorted cell's lowest empty orbital is 75% on Co, 17% on Zr and 8% on Bi, counting only what lies within spheres about the atoms, which would miss much of it if it is s-like.", "No self-trapped electron was found. From the likeliest starting structure it spread too far to count as localised in both functionals, even when the forces that it exerts on the atoms were artificially increased. So the trapping energy is given as 0. A large polaron, wider than the cell, isn't ruled out.", "A starting distortion around a single atom was calculated for Co and Zr, and for no other element. Co is kept low-spin, though an electron may really make it high-spin.", "The remaining notes are on the crystal's structure and ground state.", "Spin–orbit coupling narrows the gap in r²SCAN little, if at all. In our tests on such compounds of Pb, Bi or Po, that gap was typically 20 to 30% narrower than HSE06's, which may itself be too wide."]}, "run_times": {"this_property": ["Our DFT code, r²SCAN single point (3 atoms, 6×6×6 k-mesh): 4 s on 4 vCPUs (AMD EPYC).", "Our DFT code, r²SCAN DFPT Γ-point phonons, permittivity and Born charges with their ground state (3 atoms, 6×6×6 k-mesh, further k-points of its own for the field's response): 10 s on 4 vCPUs (AMD EPYC)."]}}